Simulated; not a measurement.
{"formula": "PaPuO4", "space_group": "R-3m", "property": "magnetic ground state among collinear orders", "method": {"name": "r²SCAN", "program": "dft", "known_error": "On compounds of Ce, Yb and the actinides in our tests, it told rightly whether a magnet has a net moment or is an antiferromagnet in 29 of 41, and gave moments to 30 of 43 that have no magnetic order."}, "notes": ["The moments are spins alone, and a site's is that within a sphere whose radius is about 0.4 of its atom's shortest bond.", "The values with spin–orbit coupling rest on a further run, with no atom moved and the spins started along c. All the others leave it out. A small change in an actinide's spin doesn't show that the coupling matters little.", "Few compounds of Pa have been made, so a missing competing phase is likelier than usual.", "A partly filled 5f shell has several states in r²SCAN, and a calculation can end in one that is up to 0.1 eV per atom above the lowest, with another gap and another ranking of the magnetic orders.", "The moments on plutonium are the spins alone, without the orbital moment, which opposes the spin and is usually as large or larger. The real moments on plutonium, and their order, may be quite different, or they may vanish. With five 5f electrons plutonium's real moment is about 1 μB at most, and with six it is zero, so a larger spin here doesn't mean a larger real moment.", "r²SCAN puts the filled 5f levels of plutonium too high and the empty ones too low, so the real gap may be much wider than r²SCAN's, as it was by 1.5 to 2 eV in our tests of three dioxides.", "The ground state's two gaps alone don't show whether spin–orbit coupling has inverted the bands.", "With spin–orbit coupling a gap in r²SCAN is usually too narrow, unless the bands are inverted, so it needn't be nearer the real one than the gap without.", "The nearest spins form triangles, whose three spins can't all be opposed. So a non-collinear order, which this search leaves out, may be lower."], "caution": "Some of these results are doubtful; see the notes after them.", "values": {"magnetic_order": "antiferromagnetic", "kind_of_order_is_decided_in_this_method": true, "net_moment_μB_per_formula_unit": 0.0, "site_moments_μB": {"Pa": [0.04, -0.04], "Pu": [4.38, -4.38]}, "with_spin_orbit": {"sizes_of_spin_moments_μB": {"Pu": 4.2}}, "without_it_on_the_same_k_points": {"sizes_of_spin_moments_μB": {"Pu": 4.38}}, "list_of_orders_from_another_structure_or_filling": [{"order": "the ground state's order (spins opposed in 2/3 of the Pu–Pu pairs at 3.88 Å, 2/3 at 6.61 Å and 2/3 at 6.71 Å)", "energy_meV_per_magnetic_atom": -93}, {"order": "spins opposed in 2/3 of the Pu–Pu pairs at 3.88 Å, half at 6.61 Å and 2/3 at 6.71 Å", "energy_meV_per_magnetic_atom": -92}, {"order": "spins opposed in 2/3 of the Pu–Pu pairs at 3.88 Å, 1/3 at 6.61 Å and 2/3 at 6.71 Å", "energy_meV_per_magnetic_atom": -91}, {"order": "spins opposed in 2/3 of the Pu–Pu pairs at 3.88 Å, 2/3 at 6.61 Å and 1/3 at 6.71 Å", "energy_meV_per_magnetic_atom": -91}, {"order": "parallel spins", "energy_meV_per_magnetic_atom": 0}]}, "structure": {"cell": {"a": 3.886, "c": 18.689}, "sites": [["Pa", "3a", 0, 0, 0], ["Pu", "3b", 0, 0, 0.5], ["O", "6c", 0, 0, 0.1173], ["O", "6c", 0, 0, 0.3682]], "relaxed_in": "r²SCAN", "starting_structure": "a calculated one from the Alexandria database"}, "ground_state": {"method": "r²SCAN", "program": "dft", "energy_above_hull_meV_per_atom": 0}, "notes_on_the_results": {"notes": ["By their coarse meshes of k-points, the list's energies can be several meV off.", "Spins are opposed in 2/3 of the Pu–Pu pairs at 3.89 Å. The spins form alternating (012) layers, 3.2 Å apart.", "This is the lowest state found from 12 collinear starts. The list's distances and energies, per Pu, are from rougher runs with fewer k-points, on the structure to which parallel spins first relaxed. With the two compared states relaxed and with the full k-points, this state lies 3.6 meV per Pu below parallel spins. The list leaves out further states, from −91 up. In the list, the state at 0 is a metal.", "Parallel spins gain 108 meV per Pu on leaving the crystal's symmetry, under which the electrons share a degenerate level's orbitals equally. That comes from filling some of those orbitals rather than others, together with the distortion, and mostly from the filling if the atoms hardly move. The comparison of the orders allows for it.", "Spin–orbit coupling, which the search of orders leaves out, splits an f shell's levels by itself, so the real crystal may gain nothing by distorting.", "In its magnetic order, a distortion strains the crystal by up to 0.4%, which is averaged out in the structure that is given.", "The list is from before parallel spins gained 108 meV per Pu, so its differences hold much of that gain, and aren't couplings of the spins."]}}